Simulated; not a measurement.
{"formula": "PtAu8Zn2", "space_group": "C2/m", "property": "optical response and colour of a metal", "method": {"name": "r²SCAN", "program": "dft", "known_error": "In our tests on 21 metals, its reflectance near 633 nm missed the measured one by 4 percentage points in the median, but by 19 to 28 in copper, TiN and AuAl₂, and in an earlier test by 38 in VN."}, "notes": ["The spectrum is that of independent particles, without local fields or spin–orbit coupling. The free electrons' damping isn't calculated, but taken as 0.1 eV. The transitions between bands are smeared by 0.1 eV, and their lifetimes, which would smooth peaks and dips, are left out.", "A reflectance is a flat surface's at normal incidence, and the colour is that of its mirror reflection in daylight. They and ε are means over polarisations. The film is free-standing and has that mean ε, and the sunlight is AM1.5G. The sphere is far smaller than the wavelength, and a value for a range is a mean over photon energy.", "r²SCAN puts the filled d bands of Au too high, so any transitions from them begin too low, in a true metal by some tenths of an eV.", "The lowest plasmon is taken as the first energy at which ε₁ rises through zero with an ε₂ under 2, or under 5 if that zero is sharp."], "structure": {"cell": {"a": 14.447, "b": 4.072, "c": 6.522, "beta": 107.37}, "sites": [["Pt", "2a", 0, 0, 0], ["Au", "4i", 0.1, 0, 0.4607], ["Au", "4i", 0.1793, 0, 0.916], ["Au", "4i", 0.3531, 0, 0.7911], ["Au", "4i", 0.4563, 0, 0.2688], ["Zn", "4i", 0.2771, 0, 0.3479]], "relaxed_in": "r²SCAN", "starting_structure": "a calculated one from the Alexandria database"}, "values": {"unscreened_plasma_energy_of_free_electrons_eV": 7.31, "least_unscreened_plasma_energy_over_polarisations_eV": 7.07, "polarisation_of_plasmon_and_onset": "none, as they are those of the mean ε", "lowest_plasmon_eV": null, "interband_onset_eV": null, "reflectance_percent": {"450 nm": 50, "550 nm": 61, "633 nm": 70, "650 nm": 71}, "permittivity_at_633_nm": {"ε1": -11, "ε2": 10}, "interband_ε2": {"0.5 eV": 67, "0.75 eV": 35, "1 eV": 22, "1.25 eV": 13, "1.5 eV": 9.4, "2 eV": 9.3, "3 eV": 8.7, "5 eV": 5.3}, "plasmonic_quality_−ε1/ε2_at_633_nm": 1.1, "colour_CIELAB": {"L*": 83, "a*": 3, "b*": 10, "C*": 11}, "sunlight_absorbed_by_an_opaque_piece_percent": 26, "daylight_through_a_10_nm_film_percent": 38, "width_of_hyperbolic_range_eV": 0.0, "absorption_of_a_small_sphere_in_water_um2_per_um3": {"400 to 700 nm": 26, "700 to 1350 nm": 2.8}, "mean_interband_ε2_from_800_to_2500_nm": 26}, "ground_state": {"method": "r²SCAN", "program": "dft", "energy_above_hull_meV_per_atom": 80, "magnetic_order": "none"}, "notes_on_the_results": {"notes": ["The free electrons' plasma energy is 7.31 eV (7.6 along b, 7.3 at 4° from a and 7.1 nearly perpendicular to the ab plane). The mean ε₁ first rises through zero at 5.55 eV, but with an ε₂ of 4.7 that is too damped to count as a plasmon. With such a loss a zero counts only if its width is under a fifth of its energy, and this one's width is more than that energy. The mean ε has no plasmon up to 24 eV.", "The mean ε₂ of the transitions between bands is already over 1 at 0.3 eV, the lowest energy that is looked at, so no onset is given.", "At 633 nm, depending on the polarisation, the reflectance runs from 66 to 73%, a contrast of 7 points.", "The absorption of a small sphere of it in water has no strong, clear peak between 0.5 and 5 eV, but rises to 79 μm² per μm³ by 5 eV. The sphere's plasmon needs ε₁ near −3.5 and a small ε₂.", "From 5.48 eV to 5.65 eV, ε₁ is negative for one polarisation and positive for another. But to count as hyperbolic it has to be larger in size than ε₂ in both, and no such range is 0.05 eV wide. Within that stretch it comes nearest at 5.57 eV, where ε is −0.13 + 4.6i perpendicular to the bc plane and 0.13 + 4.8i along b."]}, "run_times": {"this_property": ["r²SCAN single point with independent-particle optics (11 atoms, 384 k-points, 159 bands, k·p interpolation between the k-points): 99 s on 16 vCPUs (Intel Xeon)."]}}